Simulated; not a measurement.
{"formula": "BaMg2Si2", "space_group": "P2_1/m", "property": "optical response and colour of a metal", "method": {"name": "r²SCAN", "program": "dft", "known_error": "In our tests on 21 metals, its reflectance near 633 nm missed the measured one by 4 percentage points in the median, but by 19 to 28 in copper, TiN and AuAl₂, and in an earlier test by 38 in VN."}, "notes": ["The spectrum is that of independent particles, without local fields or spin–orbit coupling. The free electrons' damping isn't calculated, but taken as 0.1 eV. The transitions between bands are smeared by 0.1 eV, and their lifetimes, which would smooth peaks and dips, are left out.", "A reflectance is a flat surface's at normal incidence, and the colour is that of its mirror reflection in daylight. They and ε are means over polarisations. The film is free-standing and has that mean ε, and the sunlight is AM1.5G. The sphere is far smaller than the wavelength, and a value for a range is a mean over photon energy.", "The lowest plasmon is taken as the first energy at which ε₁ rises through zero with an ε₂ under 2, or under 5 if that zero is sharp. The strongest peak of energy loss can lie far higher. Over 8 eV ε₁ often grazes zero, so the plasmon can be many eV wide, and another zero could have counted. Its energy hasn't been tested against measurement."], "structure": {"cell": {"a": 4.738, "b": 4.466, "c": 11.465, "beta": 93.99}, "sites": [["Ba", "2e", 0.2054, 0.25, 0.2558], ["Mg", "2e", 0.3352, 0.25, 0.8775], ["Mg", "2e", 0.7489, 0.25, 0.4998], ["Si", "2e", 0.2722, 0.25, 0.637], ["Si", "2e", 0.8562, 0.25, 0.99]], "relaxed_in": "r²SCAN", "starting_structure": "a calculated one from the Alexandria database"}, "values": {"unscreened_plasma_energy_of_free_electrons_eV": 2.12, "least_unscreened_plasma_energy_over_polarisations_eV": 0.5, "polarisation_of_plasmon_and_onset": "in the direction in which the crystal conducts best", "lowest_plasmon_eV": 11.9, "interband_onset_eV": null, "reflectance_percent": {"450 nm": 52, "550 nm": 47, "633 nm": 45, "650 nm": 45}, "permittivity_at_633_nm": {"ε1": 15, "ε2": 16}, "interband_ε2": {"0.5 eV": 23, "0.75 eV": 9.3, "1 eV": 7.5, "1.25 eV": 6.8, "1.5 eV": 8.3, "2 eV": 16, "3 eV": 21, "5 eV": 5.8}, "colour_CIELAB": {"L*": 74, "a*": -1, "b*": -5, "C*": 5}, "sunlight_absorbed_by_an_opaque_piece_percent": 54, "daylight_through_a_10_nm_film_percent": 22, "width_of_hyperbolic_range_eV": 0.09, "absorption_of_a_small_sphere_in_water_um2_per_um3": {"400 to 700 nm": 9.2, "700 to 1350 nm": 4.1}, "mean_interband_ε2_from_800_to_2500_nm": 9.2}, "ground_state": {"method": "r²SCAN", "program": "dft", "energy_above_hull_meV_per_atom": 50, "magnetic_order": "none"}, "notes_on_the_results": {"notes": ["The free electrons' plasma energy is 2.12 eV (3.4 along b, 1.3 along a and 0.5 perpendicular to the ab plane). The plasmon is given for light polarised in the direction in which the crystal conducts best. That polarisation's ε₁ first rises through zero at 1.26 eV, but with an ε₂ of 11 that is too damped to count as a plasmon. The lowest zero that is sharp, or has little loss, is the plasmon at 11.90 eV.", "Up to 8 eV, the mean ε₂ of the transitions between bands has a local peak of 23 at 2.8 eV. For light polarised in the direction in which the crystal conducts best, the ε₂ of the transitions between bands is already over 1 at 0.3 eV, the lowest energy that is looked at, so no onset is given. A clear window, in which it stays under 1 just above the plasmon, is looked for only where the plasmon lies under 5 eV.", "At 633 nm, depending on the polarisation, the reflectance runs from 41 to 50%, a contrast of 9 points.", "The absorption of a small sphere of it in water has no strong, clear peak between 0.5 and 5 eV, but rises to 87 μm² per μm³ by 5 eV. The sphere's plasmon needs ε₁ near −3.5 and a small ε₂.", "From 0.60 eV to 0.69 eV the crystal is hyperbolic: ε₁ is negative for one polarisation and positive for another, and in both larger in size than ε₂. The loss matters least at 0.64 eV, where ε is −34 + 32i along b and 15 + 4.2i along c. Its lower end is set by the negative ε₁, and just beyond it ε is −41 + 41i along b. Its upper end is set by the negative ε₁, and just beyond it ε is −26 + 26i along b.", "The remaining notes are on the crystal's structure and ground state.", "The crystal lies 50 meV per atom above another structure of this formula, a measured one (COD 7222654) in space group I4/mmm."]}, "run_times": {"this_property": ["r²SCAN single point with independent-particle optics (10 atoms, 240 k-points, 120-point k-mesh for the optics, 117 bands, k·p interpolation between the k-points): 2.5 min on 4 vCPUs (Intel Xeon)."]}}